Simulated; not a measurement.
{"fragment": "CH3N(C)CH2CH2N(C)CH3", "formula": "C6H10N2", "face": "CoAl(110)", "about": "Part of a network of reactions for the thermal atomic layer deposition of CoAl on itself. The slab was cut from the crystal at rev-vdW-DF2's lattice (a = 2.839 Å), and is 6.2 Å thick, with its lowest 50% of atoms held and Al and Co outermost. It's the face that NiAl and RhAl have lowest in rev-vdW-DF2, and its surface energy is 5% above that of CoAl's own lowest, (210), at the middle of the film's range of chemical potentials. In rev-vdW-DF2's tests of this slab with Cl, CO and an adatom, a finer k-mesh than the energies' moved an energy of adsorption by up to 0.02 eV (0.8%), a wider cell (where the site was the same) by 0.006 eV (0.3%), and more held layers by 0.04 eV (1.9%), where the percentages are of those energies' mean size. The clean slab has no moment in rev-vdW-DF2, but r²SCAN+rVV10 has a magnetic state that is 41 meV an atom lower, which isn't used.", "method": "Plane-wave PAW DFT. rev-vdW-DF2 made the structures and vibrations, from starts that learned potentials proposed, and r²SCAN+rVV10, optB88-vdW and RPBE are single points on those structures. optB88-vdW is close kin to rev-vdW-DF2, so their agreement shows little, and RPBE has no dispersion, so it binds large fragments too weakly. A star marks what is adsorbed. Each fragment is alone in its cell on a clean face, where a film that grows is crowded and rough. Energies are electronic, with no zero-point energy unless they say so. The slab is Al32Co32, with its lowest 32 atoms held, in a cell of 0.91 nm² by 22.5 Å, with a dipole correction. Its k-mesh is 2×2 shifted for structures and 3×3 shifted for energies, which are extrapolated from a Gaussian smearing of 0.2 eV. Each energy had a search for lower electronic states. rev-vdW-DF2's also tested for a magnet, and the other methods have spin only where it found one. Free molecules and solids were relaxed in rev-vdW-DF2 too, in cells and meshes of their own, and each method has one cutoff for them and the slab. Atoms count as bonded within 1.22 times the sum of their covalent radii plus 0.1 Å, and hollows of different stacking aren't told apart. Wavenumbers are with the slab held still, so by the reduced mass the stretch of a bond to one of its atoms is too low, by up to about half where that atom is much the lighter.", "search": "The learned potential PET-MAD relaxed 112 starts, which were made by docking it at random sites. It then tried 96 changes to the lowest. Another learned potential relaxed 144 more starts. DFT relaxed 4 of the proposed structures.", "known_errors": ["Against 9 binding energies of H, O and small molecules on Ru, Rh and Ir, derived from measurements, the mean absolute error was 0.33 eV (29% of the mean size) in rev-vdW-DF2, 0.49 (43%) in r²SCAN+rVV10, 0.33 (29%) in optB88-vdW and 0.29 (25%) in RPBE. In rev-vdW-DF2, all of them were too strong. RPBE's error is mostly that of NH₃ and two alkanes, which it binds too weakly or not at all. In rev-vdW-DF2, 7 differences between them of over 0.2 eV (0.61 on average) were 25% off, and 100% had the right sign. So rev-vdW-DF2 missed our pass mark (0.2 eV and 25%, with differences under 50% off and 85% right in sign). Trends between faces are barely tested. No measured case had a halogen, a precursor or a large ligand, or was on Mo or a compound.", "A random 75 early fragments were searched again, about three times as hard and from another seed. In rev-vdW-DF2 that found a state over 0.1 eV lower (3% of a mean formation energy) in 6 of them, by at most 0.8 eV. The larger ones among them had had about 50 to 65 starts on PET-MAD, where later ones have 112."], "first_starts_that_became_something_else_on_PET-MAD": {"cyclo[CCN(CH3)CH2CH2N(CH3)]*": 14, "cyclo[CH2CH2N(C)(CH3)CN(CH3)]*": 12}, "formation_energy_eV": {"reaction": "6 CH4(g) + 2 NH3(g) → CH3N(C)CH2CH2N(C)CH3* + 10 H2(g)", "rev-vdW-DF2": 5.03, "r²SCAN+rVV10": 5.7, "optB88-vdW": 5.08, "RPBE": 7.73, "range": "2.70 eV, 46% of their mean size (0.67 eV without RPBE)", "signs": "agree"}, "in_rev-vdW-DF2": {"bonded": "C to 1 Al and 2 Co (×2)", "bonds_to_the_slab_Å": {"C1–Co(s)": [1.85, 1.87], "C1–Al(s)": [2.26], "C14–Co(s)": [1.85, 1.87], "C14–Al(s)": [2.26]}, "own_bonds_Å": {"C1–N2": 1.35, "N2–C3": 1.46, "N2–C7": 1.47, "C7–C10": 1.57, "C10–N13": 1.47, "N13–C14": 1.35, "N13–C15": 1.46}, "bader_charge_e": -1.13, "bader_charges_e": {"C1": -0.21, "N2": -1.1, "C3": 0.32, "C7": 0.31, "C10": 0.31, "N13": -1.1, "C14": -0.21, "C15": 0.32}, "work_function_eV": {"clean": 5.0, "with_it": 3.34}, "d_band_centre_of_the_bonded_atoms_when_clean_eV": -0.72, "largest_move_of_a_slab_atom_Å": 0.21, "wavenumbers_cm-1": "68 84 100 120 122 165 181 255 261 265 273 341 376 418 460 487 505 634 648 786 843 884 938 1006 1060 1066 1090 1093 1143 1158 1218 1240 1302 1338 1355 1357 1397 1399 1414 1422 1433 1434 1454 1457 2907 2908 2925 2929 2969 2970 2972 2983 3035 3035", "poses_and_their_eV_above_it_on_the_structures_mesh": [["C to 1 Al and 2 Co (×2)", 0.0], ["C to 2 Al and 2 Co; C to 1 Al and 2 Co", 0.1], ["C to 1 Al and 2 Co (×2)", 0.2], ["C to 1 Al and 2 Co (×2)", 0.41]], "structure_Å": "C1 0.00 0.00 1.21; N2 0.29 -0.28 2.49; C3 1.11 0.62 3.30; H4 0.68 0.72 4.31; H5 1.16 1.59 2.81; H6 2.14 0.23 3.40; C7 -0.02 -1.58 3.10; H8 -0.37 -1.41 4.13; H9 -0.85 -2.01 2.52; C10 1.19 -2.57 3.10; H11 1.54 -2.75 4.13; H12 2.03 -2.14 2.52; N13 0.89 -3.88 2.49; C14 1.18 -4.16 1.21; C15 0.06 -4.77 3.30; H16 0.01 -5.75 2.80; H17 0.49 -4.87 4.31; H18 -0.97 -4.38 3.39; Al(s) 1.52 -1.00 -0.13; Co(s) -0.97 -0.82 -0.13; Co(s) 0.50 1.26 -0.08; Al(s) -0.34 -3.15 -0.13; Co(s) 0.68 -5.42 -0.08; Co(s) 2.16 -3.34 -0.13"}, "run_times": ["a search for a fragment's poses with the learned potential PET-MAD (82 atoms): 948 s on 16 vCPUs (Intel Xeon).", "relaxations with a learned potential, and not DFT (82 atoms): 43 s on one shared H100.", "rev-vdW-DF2 relaxation of a slab, 5 runs (64 to 82 atoms): 17 to 167 s each on 16 vCPUs (AMD EPYC, Intel Xeon).", "rev-vdW-DF2 single point on a slab, with a search for lower electronic states, 3 runs (64 to 82 atoms): 11 to 473 s each on 16 vCPUs (AMD EPYC).", "r²SCAN+rVV10 single point on a slab, with a search for lower electronic states, 2 runs (64 to 82 atoms): 62 to 67 s each on 16 vCPUs (AMD EPYC).", "optB88-vdW single point on a slab, with a search for lower electronic states, 2 runs (64 to 82 atoms): 23 to 65 s each on 16 vCPUs (AMD EPYC, Intel Xeon).", "RPBE single point on a slab, with a search for lower electronic states, 2 runs (64 to 82 atoms): 15 to 21 s each on 16 vCPUs (AMD EPYC).", "rev-vdW-DF2 force constants of an adsorbate by finite differences in the DFT code, 3 runs (82 atoms): 311 to 486 s each on 16 vCPUs (AMD EPYC, Intel Xeon)."]}